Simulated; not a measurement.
{"formula": "Y2CoPtO6", "space_group": "P2_1/c", "property": "infrared spectrum", "method": {"name": "r²SCAN+U (U = 2.3 eV on Co), from the harmonic vibrations at Γ and the Born charges, with those charges from Berry phases, and with the electronic permittivity in HSE06", "program": "dft", "known_error": "In our tests of r²SCAN on 200 measured infrared and Raman lines of 41 crystals, half of the frequencies were within 1.6% and nine in ten within 7%, soft ones worst, but no intensity was compared with a measurement; none of those tests was on a magnet."}, "notes": ["In our tests HSE06's electronic permittivity was 5% below the measured one in MnO, and 7 to 25% below PBEsol+U's in four oxides.", "By symmetry, the optical modes are 12Ag + 12Bg, seen in Raman spectra alone; and 17Au + 16Bu, seen in infrared spectra alone.", "Only a few kinds of bond are examined in naming a mode's motion, so it may also stretch others.", "The lines are at their harmonic, transverse frequencies. Stability away from Γ wasn't calculated. Intensities are areas, averaged over directions and for a mole of the formula as it's written. A relative one has the largest as 100, and is null where symmetry forbids the line. Brackets give the direction of the field that is absorbed. Only the main shares of the kinetic energy are given.", "The values leave out spin–orbit coupling.", "The remaining notes are on the crystal's structure and ground state.", "In our tests on oxides, the gap in r²SCAN with a U missed measured ones by 0.5 eV on average, and was about as often too wide as too narrow.", "r²SCAN+U can choose the wrong magnetic order, or give one to a crystal that really has none."], "caution": "Some of these results are doubtful; see the notes after them.", "structure": {"cell": {"a": 5.288, "b": 5.739, "c": 9.284, "beta": 124.87}, "sites": [["Y", "4e", 0.2258, 0.0764, 0.7503], ["Co", "2a", 0, 0, 0], ["Pt", "2d", 0.5, 0, 0.5], ["O", "4e", 0.1267, 0.1884, 0.4406], ["O", "4e", 0.259, 0.6968, 0.4383], ["O", "4e", 0.3762, 0.0493, 0.2518]], "relaxed_in": "r²SCAN+U (U = 2.3 eV on Co)", "starting_structure": "a guess, made by putting other elements into a known structure and scaling its cell"}, "values": {"infrared_active_lines": 33, "strongest_line_cm-1": 552, "its_intensity_km_per_mol": 920, "total_intensity_km_per_mol": 6796, "highest_polar_longitudinal_frequency_cm-1": 680, "lines": [{"frequency_cm-1": 78, "symmetry": "Au (∥ b)", "relative_intensity": 0, "raman_active": false, "kinetic_energy": "Y 41%, Pt 34%, O 22%"}, {"frequency_cm-1": 121, "symmetry": "Bu (⊥ b)", "relative_intensity": 7, "raman_active": false, "kinetic_energy": "Pt 65%, O 22%"}, {"frequency_cm-1": 128, "symmetry": "Bg", "relative_intensity": null, "raman_active": true, "kinetic_energy": "Y 93%"}, {"frequency_cm-1": 129, "symmetry": "Bg", "relative_intensity": null, "raman_active": true, "kinetic_energy": "O 51%, Y 49%"}, {"frequency_cm-1": 130, "symmetry": "Au (∥ b)", "relative_intensity": 1, "raman_active": false, "kinetic_energy": "Y 64%, Co 18%"}, {"frequency_cm-1": 139, "symmetry": "Ag", "relative_intensity": null, "raman_active": true, "kinetic_energy": "Y 91%"}, {"frequency_cm-1": 145, "symmetry": "Au (∥ b)", "relative_intensity": 1, "raman_active": false, "kinetic_energy": "Pt 35%, Y 34%, Co 23%"}, {"frequency_cm-1": 146, "symmetry": "Ag", "relative_intensity": null, "raman_active": true, "kinetic_energy": "Y 82%, O 18%"}, {"frequency_cm-1": 150, "symmetry": "Au (∥ b)", "relative_intensity": 0, "raman_active": false, "kinetic_energy": "Pt 65%, Co 18%"}, {"frequency_cm-1": 151, "symmetry": "Bu (⊥ b)", "relative_intensity": 12, "raman_active": false, "kinetic_energy": "Co 39%, Y 38%, Pt 17%"}, {"frequency_cm-1": 164, "symmetry": "Bu (⊥ b)", "relative_intensity": 31, "raman_active": false, "kinetic_energy": "Y 61%, Pt 18%"}, {"frequency_cm-1": 168, "symmetry": "Bu (⊥ b)", "relative_intensity": 36, "raman_active": false, "kinetic_energy": "Y 57%, Pt 25%"}, {"frequency_cm-1": 174, "symmetry": "Ag", "relative_intensity": null, "raman_active": true, "kinetic_energy": "Y 79%, O 21%"}, {"frequency_cm-1": 189, "symmetry": "Au (∥ b)", "relative_intensity": 24, "raman_active": false, "kinetic_energy": "Y 51%, Pt 33%"}, {"frequency_cm-1": 211, "symmetry": "Au (∥ b)", "relative_intensity": 3, "raman_active": false, "kinetic_energy": "Co 72%, Pt 16%"}, {"frequency_cm-1": 219, "symmetry": "Bg", "relative_intensity": null, "raman_active": true, "kinetic_energy": "Y 93%"}, {"frequency_cm-1": 223, "symmetry": "Bu (⊥ b)", "relative_intensity": 6, "raman_active": false, "kinetic_energy": "Co 72%, Pt 18%"}, {"frequency_cm-1": 229, "symmetry": "Bu (⊥ b)", "relative_intensity": 9, "raman_active": false, "kinetic_energy": "Co 81%"}, {"frequency_cm-1": 240, "symmetry": "Au (∥ b)", "relative_intensity": 0, "raman_active": false, "kinetic_energy": "O 51%, Co 38%"}, {"frequency_cm-1": 247, "symmetry": "Au (∥ b)", "relative_intensity": 8, "raman_active": false, "kinetic_energy": "Co 48%, O 26%, Y 16%"}, {"frequency_cm-1": 259, "symmetry": "Bg", "relative_intensity": null, "raman_active": true, "kinetic_energy": "O 62%, Y 38%"}, {"frequency_cm-1": 262, "symmetry": "Ag", "relative_intensity": null, "raman_active": true, "kinetic_energy": "O 83%, Y 17%"}, {"frequency_cm-1": 265, "symmetry": "Au (∥ b)", "relative_intensity": 0, "raman_active": false, "kinetic_energy": "Co 40%, Y 37%"}, {"frequency_cm-1": 269, "symmetry": "Ag", "relative_intensity": null, "raman_active": true, "kinetic_energy": "O 80%, Y 20%"}, {"frequency_cm-1": 274, "symmetry": "Bu (⊥ b)", "relative_intensity": 26, "raman_active": false, "kinetic_energy": "O 72%"}, {"frequency_cm-1": 283, "symmetry": "Bu (⊥ b)", "relative_intensity": 12, "raman_active": false, "kinetic_energy": "O 56%, Pt 17%"}, {"frequency_cm-1": 300, "symmetry": "Bu (⊥ b)", "relative_intensity": 11, "raman_active": false, "kinetic_energy": "O 40%, Co 27%, Y 26%"}, {"frequency_cm-1": 309, "symmetry": "Bg", "relative_intensity": null, "raman_active": true, "kinetic_energy": "O 94%"}, {"frequency_cm-1": 315, "symmetry": "Au (∥ b)", "relative_intensity": 15, "raman_active": false, "kinetic_energy": "O 93%"}, {"frequency_cm-1": 319, "symmetry": "Ag", "relative_intensity": null, "raman_active": true, "kinetic_energy": "O 96%"}, {"frequency_cm-1": 323, "symmetry": "Bg", "relative_intensity": null, "raman_active": true, "kinetic_energy": "O 96%"}, {"frequency_cm-1": 387, "symmetry": "Au (∥ b)", "relative_intensity": 54, "raman_active": false, "kinetic_energy": "O 86%"}, {"frequency_cm-1": 394, "symmetry": "Ag", "relative_intensity": null, "raman_active": true, "kinetic_energy": "O 99%"}, {"frequency_cm-1": 406, "symmetry": "Bu (⊥ b)", "relative_intensity": 1, "raman_active": false, "kinetic_energy": "O 93%"}, {"frequency_cm-1": 414, "symmetry": "Bg", "relative_intensity": null, "raman_active": true, "kinetic_energy": "O 92%"}, {"frequency_cm-1": 431, "symmetry": "Au (∥ b)", "relative_intensity": 7, "raman_active": false, "kinetic_energy": "O 91%"}, {"frequency_cm-1": 436, "symmetry": "Ag", "relative_intensity": null, "raman_active": true, "kinetic_energy": "O 97%"}, {"frequency_cm-1": 444, "symmetry": "Ag", "relative_intensity": null, "raman_active": true, "kinetic_energy": "O 98%"}, {"frequency_cm-1": 451, "symmetry": "Bu (⊥ b)", "relative_intensity": 49, "raman_active": false, "kinetic_energy": "O 92%"}, {"frequency_cm-1": 452, "symmetry": "Bg", "relative_intensity": null, "raman_active": true, "kinetic_energy": "O 94%"}, {"frequency_cm-1": 475, "symmetry": "Bu (⊥ b)", "relative_intensity": 94, "raman_active": false, "kinetic_energy": "O 88%"}, {"frequency_cm-1": 480, "symmetry": "Au (∥ b)", "relative_intensity": 11, "raman_active": false, "kinetic_energy": "O 96%"}, {"frequency_cm-1": 494, "symmetry": "Au (∥ b)", "relative_intensity": 28, "raman_active": false, "kinetic_energy": "O 92%", "motion": "stretches Co–O"}, {"frequency_cm-1": 501, "symmetry": "Bg", "relative_intensity": null, "raman_active": true, "kinetic_energy": "O 99%"}, {"frequency_cm-1": 526, "symmetry": "Bu (⊥ b)", "relative_intensity": 0, "raman_active": false, "kinetic_energy": "O 98%"}, {"frequency_cm-1": 549, "symmetry": "Bu (⊥ b)", "relative_intensity": 3, "raman_active": false, "kinetic_energy": "O 90%", "motion": "stretches Pt–O"}, {"frequency_cm-1": 552, "symmetry": "Au (∥ b)", "relative_intensity": 100, "raman_active": false, "kinetic_energy": "O 91%", "motion": "stretches Pt–O"}, {"frequency_cm-1": 569, "symmetry": "Bu (⊥ b)", "relative_intensity": 95, "raman_active": false, "kinetic_energy": "O 93%", "motion": "stretches Pt–O"}, {"frequency_cm-1": 571, "symmetry": "Ag", "relative_intensity": null, "raman_active": true, "kinetic_energy": "O 100%", "motion": "stretches Pt–O"}, {"frequency_cm-1": 573, "symmetry": "Au (∥ b)", "relative_intensity": 3, "raman_active": false, "kinetic_energy": "O 91%", "motion": "stretches Pt–O"}, {"frequency_cm-1": 577, "symmetry": "Bg", "relative_intensity": null, "raman_active": true, "kinetic_energy": "O 100%", "motion": "stretches Pt–O"}, {"frequency_cm-1": 578, "symmetry": "Bu (⊥ b)", "relative_intensity": 71, "raman_active": false, "kinetic_energy": "O 92%", "motion": "stretches Pt–O and Co–O"}, {"frequency_cm-1": 588, "symmetry": "Ag", "relative_intensity": null, "raman_active": true, "kinetic_energy": "O 100%", "motion": "stretches Pt–O"}, {"frequency_cm-1": 596, "symmetry": "Au (∥ b)", "relative_intensity": 18, "raman_active": false, "kinetic_energy": "O 90%", "motion": "stretches Pt–O"}, {"frequency_cm-1": 611, "symmetry": "Bg", "relative_intensity": null, "raman_active": true, "kinetic_energy": "O 99%", "motion": "stretches Pt–O"}, {"frequency_cm-1": 618, "symmetry": "Ag", "relative_intensity": null, "raman_active": true, "kinetic_energy": "O 100%", "motion": "stretches Pt–O and Co–O"}, {"frequency_cm-1": 619, "symmetry": "Bg", "relative_intensity": null, "raman_active": true, "kinetic_energy": "O 100%", "motion": "stretches Pt–O and Co–O"}]}, "ground_state": {"method": "r²SCAN+U", "program": "dft", "energy_above_hull_meV_per_atom": 28, "magnetic_order": "ferromagnetic"}, "notes_on_the_results": {"notes": ["The second strongest line, at 569 cm⁻¹, is 95% as strong as the strongest, so a small error could make them change places.", "The Born charges, as means over directions and each element's atoms, are 3.95 for Y, 2.33 for Co, 2.50 for Pt and −2.12 for O. A line's dipole needn't follow from the mean Born charges, since their principal values run from −3.23 to −1.32 for O."]}, "run_times": {"this_property": ["r²SCAN+U finite-difference Γ-point phonons with their ground state (20 atoms, 72 k-points, spin-polarised): 14 min on 16 vCPUs (Intel Xeon).", "r²SCAN+U single point with Berry-phase polarisation, 31 runs (20 atoms, 120 k-points, spin-polarised): 21 s to 1.7 min each on 16 vCPUs (Intel Xeon), summing to 34 min.", "HSE06 single point (20 atoms, 24 k-points, spin-polarised): 9.0 min on 16 vCPUs (Intel Xeon).", "HSE06 DFPT permittivity and Born charges with their ground state (20 atoms, 24 k-points, further k-points of its own for the field's response, spin-polarised): 4.7 min on 32 vCPUs (Intel Xeon).", "Together these used 18 vCPU-hours."]}}